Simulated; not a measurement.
{"formula": "CuCoSnS4", "space_group": "Imma", "property": "dielectric response", "method": {"name": "r²SCAN perturbation theory, at 0 K", "program": "dft", "known_error": "In our tests against measurements, in r²SCAN, electronic permittivities over 5, in transition metals' compounds, were typically 16% too high (12 crystals), and static ones under 20 in those compounds were 13% off (10, mostly measured at room temperature)."}, "notes": ["In our tests on crystals that have gaps under 1.5 eV and no Pb or Bi, the electronic permittivity was up to 40% off.", "Our six compounds of Cu had electronic permittivities 15 to 38% too high.", "The indices and the reflectance, at normal incidence, hold well below the gap and above the vibrations, and the polarisability is by Clausius and Mossotti's relation. A single permittivity is a mean over directions, and the single index and the reflectance follow from the mean electronic permittivity. The principal indices are listed lowest first, and the birefringence is their spread.", "Tensors have x along a and y in the plane of a and b, and a Born tensor is that of the atom at its site's listed position, with a row for each direction of the field. An element's sites are numbered in the structure's order.", "The listed frequencies are harmonic, at Γ and transverse, with each degenerate set given once. Stability away from Γ wasn't calculated.", "The values leave out spin–orbit coupling.", "The remaining notes are on the crystal's structure and ground state.", "r²SCAN puts Cu's and Ag's filled d levels too high, so such a compound's gap is typically 0.6 to 1.1 eV too narrow, and can close."], "caution": "Some of these results are doubtful; see the notes after them.", "values": {"static_permittivity": 14.9, "electronic_permittivity": 12.1, "ionic_permittivity": 2.79, "refractive_index": 3.48, "principal_refractive_indices": [3.471, 3.486, 3.491], "birefringence": 0.02, "reflectance_below_the_gap": 0.307, "electronic_polarisability_Å3_per_formula_unit": 23.5, "static_permittivity_tensor": [[13.9, 0, 0], [0, 16.2, 0], [0, 0, 14.6]], "electronic_permittivity_tensor": [[12.2, 0, 0], [0, 12.2, 0], [0, 0, 12.0]], "born_charges_e": [{"site": "Cu", "mean": 0.39, "tensor": [[0.13, 0, 0], [0, 0.43, 0], [0, 0, 0.61]]}, {"site": "Co", "mean": 0.11, "tensor": [[0.99, 0, -0.32], [0, -0.41, 0], [-0.22, 0, -0.24]]}, {"site": "Sn", "mean": 3.79, "tensor": [[3.24, 0, 0], [0, 4.51, 1.75], [0, 1.79, 3.62]]}, {"site": "S1", "mean": -0.84, "tensor": [[-1.21, 0, 0], [0, -0.74, -0.54], [0, -0.34, -0.56]]}, {"site": "S2", "mean": -1.31, "tensor": [[-0.97, 0, 0.14], [0, -1.53, 0], [-0.27, 0, -1.44]]}], "infrared_active_frequencies_cm-1": [90, 91, 111, 123, 131, 152, 183, 203, 209, 265, 278, 290, 301, 313, 315, 316, 352, 353, 366, 401], "permittivity_that_each_adds": [0.23, 0.29, 0.0, 0.15, 0.11, 0.3, 0.46, 0.32, 0.09, 0.17, 0.21, 0.01, 0.04, 0.11, 0.03, 0.06, 0.05, 0.14, 0.02, 0.01], "other_optical_frequencies_cm-1": [80, 98, 111, 117, 199, 234, 241, 244, 246, 261, 271, 278, 298, 302, 328, 329, 330, 349, 389], "highest_polar_longitudinal_frequency_cm-1": 401}, "structure": {"cell": {"a": 7.002, "b": 7.135, "c": 9.988}, "sites": [["Cu", "4e", 0, 0.25, 0.6321], ["Co", "4c", 0.25, 0.25, 0.25], ["Sn", "4a", 0, 0, 0], ["S", "8h", 0, 0.0318, 0.2519], ["S", "8i", 0.2454, 0.25, 0.4804]], "relaxed_in": "r²SCAN", "starting_structure": "a calculated one from the Alexandria database"}, "ground_state": {"method": "r²SCAN", "program": "dft", "energy_above_hull_meV_per_atom": 3, "magnetic_order": "none"}, "notes_on_the_results": {"notes": ["The k-mesh may be coarse for the vibrations. It wasn't refined further, since a small error in their forces would change the static permittivity by under 4%.", "The least direct gap is only 0.85 eV in r²SCAN, whose gaps are usually too narrow, so the electronic permittivity and the figures that grow with it may be too large. In our tests r²SCAN's ε∞ was 7% above measurement in GaAs, but 29% in Cu₂O, whose band edge has d states.", "Of the 2.79 that the ions add to the mean permittivity, 0.46 comes from the vibration at 183 cm⁻¹ (kinetic energy 34% Sn, 23% Cu, 23% Co and 20% S), 0.32 from that at 203 cm⁻¹ (39% Sn, 28% Co, 17% Cu and 16% S) and 0.30 from that at 152 cm⁻¹ (69% Sn, 13% S and 13% Co). The lowest vibration that adds 0.1 or more is at 90 cm⁻¹ (72% Sn, 17% S and 11% Co), and adds 0.23. The polar vibrations' mean frequency, weighted by what each adds and taken over inverse squares, is 149 cm⁻¹.", "The lowest optical vibration's kinetic energy is 82% Sn and 15% S, and the highest one's 89% S.", "The structure's symmetry forbids piezoelectricity."]}, "run_times": {"this_property": ["r²SCAN DFPT Γ-point phonons, permittivity and Born charges with their ground state (14 atoms, 5×5×5 k-mesh, further k-points of its own for the field's response): 81 s on 16 vCPUs (AMD EPYC)."]}}